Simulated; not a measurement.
{"fragment": "NH3", "formula": "H3N", "covered_by": "O*, 8 in the cell, or 7.9 a nm²", "face": "Ru(0001)", "about": "Part of a network of reactions for the thermal atomic layer deposition of Ru on itself. The slab was cut from the crystal at rev-vdW-DF2's lattice (a = 2.711, c = 4.276 Å), and is 6.4 Å thick, with its lowest 50% of atoms held. In rev-vdW-DF2's tests of this slab with Cl, CO and an adatom, a finer k-mesh than the energies' moved an energy of adsorption by up to 0.01 eV (0.5%), a wider cell (where the site was the same) by 0.01 eV (0.6%), and more held layers by 0.07 eV (3.3%), where the percentages are of those energies' mean size.", "method": "Plane-wave PAW DFT in our DFT code. rev-vdW-DF2 made the structures and vibrations, from starts that learned potentials proposed, and r²SCAN+rVV10, optB88-vdW and RPBE are single points on those structures. optB88-vdW is close kin to rev-vdW-DF2, so their agreement shows little. RPBE has no dispersion, so it binds large fragments too weakly, to the slab and to each other. A star marks what is adsorbed. Energies are electronic, with no zero-point energy unless they say so. PET-MAD ran with D3 dispersion. The slab is Ru64, with its lowest 32 atoms held, in a cell of 1.02 nm² by 22.5 Å, with a dipole correction. Its k-mesh is 2×2 shifted for structures and 3×3 shifted for energies, which are extrapolated from a Gaussian smearing of 0.2 eV. Each energy had a search for lower electronic states. rev-vdW-DF2's also tested for a magnet, and the other methods have spin only where it found one. In a bond or a structure the slab's atoms are marked (s) and the layer's (l), and z is from the slab's highest atom under the layer alone. Atoms count as bonded within 1.22 times the sum of their covalent radii plus 0.1 Å, and hollows of different stacking aren't told apart. Wavenumbers are with the slab held still, so by the reduced mass the stretch of a bond to one of its atoms is too low, by up to about half where that atom is much the lighter. The layer is held still too, so the stretch of a heavy atom's bond to one of its light atoms can be several times too low. The layer's copies are spectators, and whatever the equation names is added to them. Every structure has that same count, which stay whole on the slab but are arranged anew, and its energy is taken against the layer alone, as its own search arranged it, which needn't be the lowest way. What is added can squeeze the spectators into the rest of a small cell, which can cost more than on a wide face at this coverage. Only a metal atom that is added, bare or in a complex, may bond to spectators, and not if one of its ligands is their like. Any other bond to one counts as another species, and so as another step. Whether such a layer would form, or last at a process's temperature, isn't tested here.", "the_layer_alone_in_rev-vdW-DF2": {"copies_by_their_bonds": {"O to 3 Ru": 8}}, "known_errors": ["Against 9 binding energies of H, O and small molecules on Ru, Rh and Ir, derived from measurements, the mean absolute error was 0.33 eV (29% of the mean size) in rev-vdW-DF2, 0.49 (43%) in r²SCAN+rVV10, 0.33 (29%) in optB88-vdW and 0.29 (25%) in RPBE. In rev-vdW-DF2, all of them were too strong. RPBE's error is mostly that of NH₃ and two alkanes, which it binds too weakly or not at all. In rev-vdW-DF2, 7 differences between them of over 0.2 eV (0.61 on average) were 25% off, and 100% had the right sign. So rev-vdW-DF2 missed our pass mark (0.2 eV and 25%, with differences under 50% off and 85% right in sign). Trends between faces are barely tested. No measured case had a halogen, a precursor or a large ligand, or was on Mo or a compound.", "That check is of clean faces. Among spectators only two values were checked, water's binding among O on Ru and CO's barrier to burning among O on Rh (with 0.44 of a layer, against the measured 0.5), and the mean absolute error was 0.18 eV (20% of the mean size) in rev-vdW-DF2, 0.33 (37%) in r²SCAN+rVV10, 0.18 (21%) in optB88-vdW and 0.27 (30%) in RPBE. These are too few for a pass.", "A lower arrangement may exist. A fragment that is no step's reactant has seldom had such a start.", "Of 161 random states and tops on covered faces, a search twice as long from another seed found one lower by over 0.1 eV for 29 (18%), by 1.12 eV at most, and only a higher one for 25. It found one for 1 of the 2 that had none.", "In 14 random cases with no spin in the narrower cells, VASP's r²SCAN+rVV10 gave the saddles' heights over their two ends within 0.008 eV of this program's on average (1.0% of their mean size), and 0.04 eV at worst."], "search": "The learned potential PET-MAD relaxed 56 starts, and then 32 changes to the lowest. Another learned potential relaxed the lowest again. DFT relaxed 4 of the proposed structures.", "reaction": "NH3(g) → NH3*", "its_energy_eV": {"covered": {"rev-vdW-DF2": -1.44, "r²SCAN+rVV10": -1.6, "optB88-vdW": -1.44, "RPBE": -0.83, "range": "0.77 eV, 58% of their mean size (0.16 eV without RPBE)", "signs": "agree"}, "clean": {"rev-vdW-DF2": -1.19, "r²SCAN+rVV10": -1.3, "optB88-vdW": -1.17, "RPBE": -0.64}}, "rise_from_the_clean_face_eV": {"rev-vdW-DF2": -0.25, "r²SCAN+rVV10": -0.3, "optB88-vdW": -0.27, "RPBE": -0.19, "range": "0.11 eV, 44% of their mean size (0.05 eV without RPBE)", "signs": "agree"}, "in_rev-vdW-DF2": {"bonded": "N to 1 Ru", "bonded_on_the_clean_face": "N to 1 Ru", "bonds_to_the_slab_Å": {"N1–Ru(s)": [2.19]}, "own_bonds_Å": {"N1–H2": 1.03, "N1–H3": 1.03, "N1–H4": 1.03}, "bader_charge_e": 0.2, "bader_charges_e": {"N1": -1.02, "H2": 0.41, "H3": 0.41, "H4": 0.41}, "work_function_eV": {"the_layer_alone": 6.06, "with_it": 5.23}, "wavenumbers_cm-1": "150 153 229 363 673 677 1199 1589 1590 3294 3404 3407", "to_the_nearest_spectators_Å": ["H4–O(l) 2.38", "H3–O(l) 2.39", "H2–O(l) 2.41"], "structure_Å": "N1 0.00 0.00 2.08; H2 -0.01 0.96 2.44; H3 -0.83 -0.49 2.44; H4 0.84 -0.47 2.44; Ru(s) 0.02 -0.01 -0.10; O(l) 2.57 -1.51 1.17; O(l) -2.56 -1.55 1.17; O(l) 0.04 3.02 1.19"}, "run_times": ["a search for a fragment's layers with the learned potential PET-MAD (82 atoms): 707 s on 16 vCPUs (AMD EPYC).", "anneals by molecular dynamics, and relaxations with a learned potential, and not DFT (72 atoms): 100 s on one shared H100.", "relaxations with a learned potential, and not DFT, 2 runs (72 to 76 atoms): 1 s each on one shared H100.", "rev-vdW-DF2 relaxation of a slab in our DFT code, 8 runs (72 to 76 atoms): 32 to 57 s each on 16 vCPUs (AMD EPYC).", "rev-vdW-DF2 single point on a slab in our DFT code, with a search for lower electronic states, 3 runs (72 to 76 atoms): 19 to 232 s each on 16 vCPUs (AMD EPYC).", "a search for a fragment's poses with the learned potential PET-MAD (68 atoms): 71 s on 16 vCPUs (AMD EPYC).", "a search for a fragment's poses among spectators with the learned potential PET-MAD (76 atoms): 87 s on 16 vCPUs (AMD EPYC).", "r²SCAN+rVV10 single point on a slab in our DFT code, with a search for lower electronic states, 2 runs (72 to 76 atoms): 117 to 129 s each on 16 vCPUs (AMD EPYC).", "optB88-vdW single point on a slab in our DFT code, with a search for lower electronic states, 2 runs (72 to 76 atoms): 36 to 40 s each on 16 vCPUs (AMD EPYC).", "RPBE single point on a slab in our DFT code, with a search for lower electronic states, 2 runs (72 to 76 atoms): 29 to 32 s each on 16 vCPUs (AMD EPYC).", "rev-vdW-DF2 force constants of an adsorbate by finite differences in our DFT code (76 atoms): 276 s on 16 vCPUs (AMD EPYC)."]}